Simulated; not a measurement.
{"material": "amorphous SiO₂/largely crystalline HfO₂ with an oxide layer of 50% Tc and 50% Y, at 3.6×10¹⁴ cations/cm²", "family": "thinner and thicker dipole layers between amorphous silica and largely crystalline hafnia", "design": {"dopant": "Tc", "codopant": "Y", "share": 50, "cations": 4}, "added_cations_1e14_per_cm2": {"Tc": 1.81, "Y": 1.81}, "method": "Learned potentials made this structure. NEP89 quenched the two films, and PET-MAD relaxed them, and then, with every mass set to 25 u, melted the middle of the stack at 5000 K, held it at 3200 K for 4.5 ps, cooled it to 1400 K in 9 ps and then to 100 K, and relaxed it. r²SCAN at 500 eV (PAW, Γ point, dipole correction) then relaxed it for up to 12 steps, towards 0.12 eV/Å. Atoms tagged 0 stayed where the potentials put them, and those tagged 2 moved as one body. The undoped stacks' and crystalline oxides' values were calculated beforehand in the DFT code, with the same PAW files. A threshold shift is the vacuum step of a blank, which is the same stack with a layer of HfO₂, less this stack's. In trials with Tc alone, at eight cations a cell, no chain of bonds joined the silica to the hafnia in 8 of 11 cells. The shift of such a cell is that of two separate faces with the oxide between them, and not of a bonded gate stack. The blank's layer has as many cations as this one. What HSE06 adds to the blank is taken from a blank with eight. No cell was tested for whether bonds still join the silica to the hafnia.", "check_against_measurements": "At this dose the method failed its check. With La, Al and Y, mean shifts from the blank were 0.165 V off, where predicting no shift gives 0.166, though the three came out in the measured order. From the stack with no layer, which wasn't the check's zero, they were 0.05 V off. The measured values were interpolated or scaled from other doses, and the other elements and quantities are unchecked at this one. No measured shift was compared for Tc. Measured with Y alone, in other stacks: −0.14 V for 0.1 nm of its oxide, and −0.22 V for 0.7 nm (Zheng et al., IEEE Transactions on Electron Devices, 2022).", "limits": "There is no silicon channel, gate metal or fixed charge, and the layer was put at the interface by hand. The potentials have no explicit long-range electrostatics. PET-MAD's energies favour large dipoles more than r²SCAN's do, so it probably exaggerates differences between layers. The slab's free faces can set its gap. The melt's height is fixed by an assumed volume for each oxide, which the added thickness mostly repeats.", "note": "This is one small glass. Its step scatters from glass to glass by 0.6 to 1.2 V, depending on the layer, so only the mean of many is a prediction. A state's shares are as the DFT code divides it among the atoms, and another division would give other shares.", "zero_of_the_shifts": "The blank only adds HfO₂ to HfO₂, which should shift nothing, yet its vacuum step lies 0.21 ± 0.05 V from that of the stack with no layer, for an unknown cause. So the zero of these shifts is unsure by about that much, and those from the blank were mostly more negative than the measured ones.", "threshold_shift_of_all_cells_V": {"mean": -0.266, "standard_error": 0.083, "cells": 114, "mean_from_the_stack_with_no_layer": -0.044}, "r2SCAN": {"vacuum_step_hafnia_less_silica_eV": -1.07, "slab_gap_eV": 0.573, "highest_filled_state_shares": {"O": 0.94, "Si": 0.0, "Hf": 0.06, "Y": 0.0, "Tc": 0.0}, "lowest_empty_state_shares": {"O": 0.47, "Si": 0.01, "Hf": 0.02, "Y": 0.0, "Tc": 0.49}, "threshold_shift_V": -0.722, "largest_force_left_eV_per_angstrom": 0.095, "dopants": {"Tc": {"effective_coordination_number": 4.08, "oxygen_bond_angstrom": 1.763, "share_of_its_oxygens_on_Si": 0.3, "share_of_its_oxygens_on_Hf": 0.4}, "Y": {"effective_coordination_number": 4.75, "oxygen_bond_angstrom": 2.245, "share_of_its_oxygens_on_Si": 0.33, "share_of_its_oxygens_on_Hf": 0.67}}, "Si_O_Si_bridges": 44, "oxygens_on_one_Si": 8, "O_O_bonds": 0}, "structure_from_the_learned_potentials": {"cell_angstrom": [10.5, 10.5, 29.0], "elements": "O Si O O O O O O O O O O O Si Si Si O O Si Si O O O O Si Si O Si Si O Si O Si O O O O Si O Si Si O O O Si O O O O O Si O O O O O O O Si O Si O Si O O Si Si Si Si O O O O Hf O O O Hf O O O Hf O O Hf O O Hf Hf O O Hf O O O O Hf O O O O Hf Hf O Hf O Hf Hf O Hf O O O Hf O O Hf O O Hf O O O Hf Hf O Hf O O O O Hf Hf O O Hf O O O O O Hf O O O O Y O O Tc Tc O O O O O O Y", "tags": "10011000111011110011001000001110011011000111110101101001111000011100110012112122211122112221111112212122222121121222112122112111221221122111222111111111111111", "positions_angstrom": [[8.114, 0.002, 11.3], [8.002, 7.991, 6.348], [7.133, 3.147, 7.718], [7.801, 6.622, 9.774], [9.849, 5.995, 12.757], [8.863, 3.274, 5.811], [6.727, 7.056, 5.961], [1.797, 2.548, 8.797], [1.671, 7.445, 12.968], [5.81, 4.687, 17.599], [1.391, 6.406, 10.844], [3.029, 1.208, 6.883], [0.105, 10.217, 12.026], [6.668, 0.625, 11.17], [0.944, 6.104, 12.365], [4.352, 6.67, 13.999], [7.755, 9.486, 5.686], [6.931, 1.698, 5.462], [4.482, 4.659, 11.539], [2.839, 8.588, 12.572], [6.109, 5.636, 8.094], [7.339, 0.576, 7.822], [0.579, 4.45, 9.651], [2.779, 5.827, 8.699], [5.842, 5.8, 6.506], [6.678, 1.872, 8.589], [9.803, 2.257, 8.266], [6.895, 0.259, 6.263], [4.531, 9.075, 9.908], [7.252, 5.972, 13.017], [0.898, 0.236, 13.354], [10.271, 7.116, 8.479], [10.006, 3.238, 6.948], [2.314, 9.939, 13.279], [4.93, 3.274, 12.19], [5.298, 10.439, 6.265], [5.669, 5.265, 10.623], [5.8, 2.5, 13.304], [10.113, 4.796, 7.394], [2.876, 5.554, 7.099], [8.895, 7.682, 9.137], [6.915, 1.908, 10.171], [8.349, 4.325, 11.224], [5.591, 10.097, 10.568], [9.198, 9.425, 11.808], [1.357, 4.504, 12.647], [8.03, 8.326, 7.932], [3.145, 4.366, 10.687], [1.516, 6.285, 6.514], [5.16, 2.238, 14.717], [0.562, 3.06, 12.564], [4.183, 9.732, 8.431], [6.134, 1.064, 12.616], [0.881, 2.665, 6.299], [4.234, 6.1, 6.376], [9.374, 8.489, 10.464], [4.198, 8.159, 13.384], [3.3, 8.817, 10.992], [1.978, 5.217, 9.942], [3.01, 3.944, 6.906], [10.464, 6.344, 7.055], [6.355, 4.455, 5.691], [4.367, 0.51, 7.469], [2.969, 6.439, 14.914], [0.15, 2.472, 11.057], [6.216, 6.336, 9.541], [2.219, 2.569, 7.218], [7.271, 3.165, 6.106], [0.359, 2.846, 9.489], [5.292, 7.668, 9.636], [9.401, 7.14, 6.049], [5.075, 1.674, 8.371], [7.748, 9.981, 19.575], [9.312, 10.153, 23.11], [7.562, 0.624, 15.239], [3.888, 9.998, 19.259], [5.811, 8.689, 21.717], [9.186, 5.946, 19.466], [2.312, 0.912, 21.53], [2.312, 3.437, 21.719], [7.562, 0.946, 23.486], [7.658, 8.526, 18.103], [10.462, 0.081, 14.668], [9.032, 9.851, 17.349], [7.561, 7.57, 22.007], [4.06, 6.197, 23.478], [7.545, 8.1, 15.936], [4.262, 3.342, 18.211], [2.312, 10.154, 23.112], [4.063, 9.005, 23.538], [9.31, 0.906, 21.528], [5.984, 0.751, 19.384], [7.564, 1.929, 19.807], [0.286, 4.784, 19.152], [4.221, 4.734, 19.697], [7.57, 7.388, 19.91], [6.974, 6.002, 16.337], [4.062, 0.947, 23.482], [2.312, 8.687, 21.72], [8.141, 4.665, 15.496], [5.812, 6.163, 21.525], [2.264, 6.084, 19.476], [4.061, 2.322, 22.011], [9.312, 3.432, 21.722], [5.812, 4.906, 23.107], [7.559, 3.756, 23.537], [4.06, 7.573, 22.009], [0.734, 3.139, 18.18], [7.561, 9.004, 23.534], [4.264, 8.525, 17.94], [4.187, 2.061, 19.889], [0.563, 3.754, 23.537], [8.553, 6.61, 17.686], [5.813, 10.155, 23.11], [9.313, 8.684, 21.719], [0.559, 6.195, 23.487], [9.31, 0.665, 19.11], [2.721, 6.857, 17.482], [9.315, 6.156, 21.526], [2.296, 0.661, 19.457], [2.306, 6.161, 21.528], [4.062, 3.756, 23.537], [3.894, 7.33, 19.811], [8.732, 9.556, 15.201], [0.561, 7.567, 22.012], [5.879, 7.21, 17.896], [5.936, 5.788, 19.436], [3.851, 9.439, 16.313], [0.562, 9.003, 23.538], [7.561, 6.198, 23.478], [3.607, 4.127, 16.007], [2.311, 4.905, 23.11], [7.56, 2.319, 22.012], [0.611, 7.188, 19.887], [7.623, 4.789, 19.68], [0.562, 2.318, 22.011], [5.812, 3.439, 21.716], [0.6, 10.225, 19.218], [4.169, 5.685, 12.74], [0.544, 2.156, 19.86], [5.814, 0.913, 21.53], [9.312, 4.904, 23.111], [0.56, 0.944, 23.482], [5.497, 1.795, 17.671], [7.257, 3.292, 13.451], [9.63, 2.189, 17.445], [5.354, 0.441, 15.917], [8.748, 8.85, 13.253], [1.332, 1.825, 13.242], [8.38, 4.763, 12.826], [2.478, 5.395, 16.297], [6.004, 9.748, 17.824], [5.535, 6.34, 14.989], [2.427, 1.998, 17.915], [2.425, 4.498, 18.074], [0.895, 4.856, 16.0], [9.731, 3.341, 13.493], [8.632, 2.577, 15.405]]}, "structure_after_r2SCAN": {"cell_angstrom": [10.5, 10.5, 29.0], "elements": "O Si O O O O O O O O O O O Si Si Si O O Si Si O O O O Si Si O Si Si O Si O Si O O O O Si O Si Si O O O Si O O O O O Si O O O O O O O Si O Si O Si O O Si Si Si Si O O O O Hf O O O Hf O O O Hf O O Hf O O Hf Hf O O Hf O O O O Hf O O O O Hf Hf O Hf O Hf Hf O Hf O O O Hf O O Hf O O Hf O O O Hf Hf O Hf O O O O Hf Hf O O Hf O O O O O Hf O O O O Y O O Tc Tc O O O O O O Y", "tags": "10011000111011110011001000001110011011000111110101101001111000011100110012112122211122112221111112212122222121121222112122112111221221122111222111111111111111", "positions_angstrom": [[8.254, 0.094, 11.314], [8.002, 7.991, 6.348], [7.133, 3.147, 7.718], [7.837, 6.612, 9.79], [9.968, 6.089, 12.86], [8.863, 3.274, 5.811], [6.727, 7.056, 5.961], [1.797, 2.548, 8.797], [1.814, 7.48, 12.928], [6.311, 4.632, 17.301], [1.41, 6.438, 10.82], [3.029, 1.208, 6.883], [0.296, 10.258, 11.889], [6.773, 0.639, 11.157], [1.034, 6.149, 12.355], [4.528, 6.73, 13.876], [7.755, 9.486, 5.686], [6.931, 1.698, 5.462], [4.546, 4.63, 11.499], [2.965, 8.626, 12.504], [6.109, 5.636, 8.094], [7.339, 0.576, 7.822], [0.594, 4.463, 9.651], [2.779, 5.827, 8.699], [5.842, 5.8, 6.506], [6.678, 1.872, 8.589], [9.803, 2.257, 8.266], [6.895, 0.259, 6.263], [4.626, 9.087, 9.878], [7.315, 6.139, 12.944], [1.096, 0.324, 13.199], [10.271, 7.116, 8.479], [10.006, 3.238, 6.948], [2.48, 9.98, 13.222], [4.982, 3.266, 12.193], [5.298, 10.439, 6.265], [5.735, 5.216, 10.586], [5.864, 2.502, 13.309], [10.113, 4.796, 7.394], [2.876, 5.554, 7.099], [8.895, 7.682, 9.137], [6.949, 1.922, 10.158], [8.416, 4.232, 11.539], [5.733, 10.07, 10.537], [9.36, 9.5, 11.717], [1.414, 4.549, 12.607], [8.03, 8.326, 7.932], [3.175, 4.378, 10.687], [1.516, 6.285, 6.514], [5.13, 2.118, 14.658], [0.644, 3.083, 12.51], [4.183, 9.732, 8.431], [6.242, 1.079, 12.602], [0.881, 2.665, 6.299], [4.234, 6.1, 6.376], [9.415, 8.55, 10.397], [4.356, 8.208, 13.271], [3.378, 8.854, 10.934], [1.995, 5.22, 9.945], [3.01, 3.944, 6.906], [10.464, 6.344, 7.055], [6.355, 4.455, 5.691], [4.367, 0.51, 7.469], [3.103, 6.45, 14.757], [0.156, 2.491, 11.034], [6.258, 6.321, 9.537], [2.219, 2.569, 7.218], [7.271, 3.165, 6.106], [0.358, 2.858, 9.476], [5.345, 7.658, 9.63], [9.401, 7.14, 6.049], [5.075, 1.674, 8.371], [8.173, 9.95, 19.372], [9.756, 10.121, 22.866], [7.806, 0.63, 15.105], [4.276, 9.976, 19.08], [6.256, 8.657, 21.473], [9.639, 5.916, 19.212], [2.756, 0.88, 21.286], [2.757, 3.405, 21.474], [8.007, 0.914, 23.242], [8.046, 8.508, 17.917], [10.654, 0.226, 14.514], [9.414, 9.818, 17.137], [8.006, 7.538, 21.762], [4.505, 6.165, 23.234], [7.805, 8.129, 15.759], [4.707, 3.273, 17.966], [2.757, 10.122, 22.867], [4.508, 8.973, 23.294], [9.754, 0.874, 21.283], [6.418, 0.728, 19.166], [7.999, 1.902, 19.551], [0.718, 4.735, 18.878], [4.722, 4.668, 19.422], [8.025, 7.336, 19.667], [7.259, 6.094, 16.12], [4.507, 0.915, 23.238], [2.757, 8.655, 21.475], [8.521, 4.891, 15.034], [6.257, 6.131, 21.281], [2.658, 6.01, 19.267], [4.506, 2.29, 21.767], [9.756, 3.4, 21.478], [6.257, 4.874, 22.863], [8.003, 3.724, 23.293], [4.505, 7.541, 21.764], [1.148, 3.092, 17.877], [8.005, 8.972, 23.289], [4.663, 8.472, 17.825], [4.628, 2.036, 19.632], [1.008, 3.722, 23.293], [8.903, 6.54, 17.419], [6.257, 10.123, 22.866], [9.758, 8.652, 21.475], [1.004, 6.163, 23.243], [9.73, 0.654, 18.915], [3.034, 6.785, 17.278], [9.76, 6.124, 21.282], [2.694, 0.65, 19.217], [2.751, 6.129, 21.284], [4.507, 3.724, 23.292], [4.272, 7.276, 19.578], [9.019, 9.604, 15.059], [1.006, 7.535, 21.768], [6.276, 7.153, 17.72], [6.438, 5.691, 19.221], [4.175, 9.279, 16.165], [1.007, 8.971, 23.294], [8.006, 6.166, 23.234], [3.965, 4.182, 15.736], [2.756, 4.873, 22.866], [8.005, 2.287, 21.768], [1.039, 7.136, 19.63], [8.116, 4.716, 19.457], [1.007, 2.286, 21.767], [6.256, 3.407, 21.472], [1.016, 10.198, 18.977], [4.291, 5.713, 12.671], [0.99, 2.14, 19.593], [6.259, 0.881, 21.285], [9.757, 4.872, 22.866], [1.004, 0.912, 23.238], [5.944, 1.742, 17.433], [7.229, 3.358, 13.671], [9.996, 2.171, 17.225], [5.611, 0.333, 15.72], [8.99, 8.864, 13.152], [1.571, 1.884, 13.054], [8.47, 4.94, 13.049], [2.797, 5.357, 16.117], [6.368, 9.684, 17.667], [5.671, 6.426, 14.917], [2.863, 1.96, 17.64], [2.878, 4.434, 17.86], [1.214, 4.696, 15.953], [9.879, 3.268, 13.507], [8.821, 2.564, 15.29]]}, "run_times": ["melt and quench of 2 cells with the learned potential PET-MAD, 64 runs (158 atoms): 2,080 to 5,128 s each on 4 vCPUs (AMD EPYC, Intel Xeon).", "r²SCAN relaxation, 128 runs (158 atoms): 125 to 677 s each on 16 vCPUs (AMD EPYC, Intel Xeon).", "HSE06 single point, 3 runs (158 atoms): 720 to 1,061 s each on 16 vCPUs (AMD EPYC)."]}